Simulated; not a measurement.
{"formula": "Hf2TiC3", "space_group": "P-3m1", "property": "relaxed structure and formation energy", "method": {"name": "r²SCAN", "program": "dft", "known_error": "On alloys and other crystals with few anions or none in our tests, it missed measured formation enthalpies by 0.05 eV per atom and volumes by 1.5% on average. Its competing phases and elements may have used any of our builds. Put on one zero, their energies agreed within 0.13 meV per atom in nine of ten, but about one magnetic run in fifty ended in another state."}, "notes": ["A learned potential took the relaxation's first steps, and DFT finished it. No distortion of lower symmetry was looked for, except any that an order of spins or orbitals brings, so the crystal may be unstable against one.", "The values with spin–orbit coupling rest on a further run, with no atom moved. All the others leave it out.", "The hull is built from a list of measured and predicted phases of these elements, in the same method. Most of those were relaxed by a learned potential and then loosely by DFT, which in a few left the potential's cell as it was.", "In our tests the cohesive energies of 22 transition metals missed by 0.4 eV per atom on average, and a compound carries its elements' errors in proportion.", "The states at the Fermi level are averaged over about 0.1 eV.", "A label such as C1 counts that element's sites, in the structure's order.", "The formation energy is relative to hcp Hf, ω-Ti (lower in r²SCAN than its usual form) and graphite.", "Our list of phases has no other structure of this formula, so none was compared."], "values": {"formation_energy_eV_per_atom": -1.01, "energy_above_hull_meV_per_atom": 40, "cohesive_energy_eV_per_atom": 7.72, "band_gap_eV": 0.0, "states_at_fermi_level_per_eV_per_atom": 0.13, "unenhanced_sommerfeld_coefficient_mJ_per_K2_per_mol_of_atoms": 0.3, "density_g_per_cm3": 10.4, "volume_Å3_per_atom": 11.73, "magnetic_order": "none", "formation_energy_with_spin_orbit_eV_per_atom": -1.011, "band_gap_with_spin_orbit_eV": 0.0, "states_at_fermi_level_with_spin_orbit_per_eV_per_atom": 0.13, "dimensions_of_bonding": 3, "is_polar": false, "nearest_neighbours_Å": {"Ti–C": 2.23, "Hf–C": 2.29}, "neighbours": {"Hf": "6 C (3 at 2.29 and 3 at 2.30 Å), 3 Ti at 3.17 Å and 9 Hf (6 at 3.22 and 3 at 3.28 Å) [HfC₆ octahedron]", "Ti": "6 C at 2.23 Å, 6 Hf at 3.17 Å and 6 Ti at 3.22 Å [TiC₆ octahedron]", "C1": "6 Hf at 2.30 Å", "C2": "3 Ti at 2.23 Å and 3 Hf at 2.29 Å"}, "lowest_mixture_of_other_formulas": [{"formula": "HfC", "space_group": "Fm-3m", "share_of_atoms": 0.667, "formation_energy_eV_per_atom": -1.086, "structure_is_from": "the Materials Project"}, {"formula": "TiC", "space_group": "Fm-3m", "share_of_atoms": 0.333, "formation_energy_eV_per_atom": -0.98, "structure_is_from": "the Materials Project"}], "energy_above_that_mixture_meV_per_atom": 40}, "structure": {"cell": {"a": 3.217, "c": 7.85}, "sites": [["Hf", "2d", "1/3", "2/3", 0.3276], ["Ti", "1a", 0, 0, 0], ["C", "1b", 0, 0, 0.5], ["C", "2d", "1/3", "2/3", 0.8436]], "relaxed_in": "r²SCAN", "before_relaxation": {"source": "a calculated one from the Open Quantum Materials Database", "space_group": "P-3m1", "cell": {"a": 3.221, "c": 7.843}, "sites": [["Hf", "2d", "1/3", "2/3", 0.3272], ["Ti", "1a", 0, 0, 0], ["C", "1b", 0, 0, 0.5], ["C", "2d", "1/3", "2/3", 0.8443]]}}, "notes_on_the_results": {"notes": ["Through its 6 C, Hf shares edges with 9 Hf and 3 Ti, and corners with 3 Hf (Hf–C–Hf 180°) and 3 Ti. Through its 6 C, Ti shares edges with 6 Hf and 6 Ti, and corners with 6 Hf.", "No lower state came from starting with parallel spins.", "Its electrons could fill whole bands, but these overlap the next by at least 1.64 eV."]}, "run_times": {"relaxation_and_ground_state": ["The learned potential PET-MAD, first guess at the structure, which DFT may not use (6 atoms): 11 s on 4 vCPUs (AMD EPYC).", "r²SCAN single point, 5 runs (6 atoms): from 4 s (605 k-points, light settings) to 7 s (144 k-points, spin-polarised) on 4 vCPUs (AMD EPYC), summing to 28 s.", "r²SCAN relaxation (6 atoms, 576 k-points, 6 steps): 7 s on 4 vCPUs (AMD EPYC).", "r²SCAN single point with band energies (6 atoms, 576 k-points, bands at 323 k-points): 8 s on 4 vCPUs (AMD EPYC).", "r²SCAN single point with density of states (6 atoms, 243 k-points, 1,944-point k-mesh for the density of states): 9 s on 4 vCPUs (AMD EPYC).", "r²SCAN+SOC single point with density of states (6 atoms, 243 k-points, 1,944-point k-mesh for the density of states): 9 s on 16 vCPUs (AMD EPYC).", "Together these used 6.6 vCPU-minutes."]}}